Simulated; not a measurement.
{"series": "Permittivity and gap: rutile TiO₂ with 1 Al for Ti in 8 formula units, made neutral, in the lowest arrangement found, as a (110) film clamped to the lattice of RuO₂", "what_changes": "what makes it neutral", "about": "These values are gathered from the members' own records, and the series may have further members that aren't given here. A pair of members is compared in the methods that have both. The methods disagree on it if two put it in opposite orders, each by more than any stated margin, and it's otherwise too close to tell if one is within that margin. Signs are counted likewise. A percentage is null where the mean size is within the margin. Agreement between methods doesn't show that they're right.", "quantities": [{"quantity": "1000 over the static permittivity normal to the film", "methods_and_checks": ["DFT in VASP at 0 K, in small ordered cells, from structures that the learned potential PET-MAD proposed. Each functional has its own relaxations. A ferroelectric cell's permittivity is that of one frozen domain. So a dopant or strain that makes it more polar can lower it here, and yet raise it at room temperature, by bringing the Curie point nearer. No such permittivity has a check against measurements. Of the checks against measurements that bear on such cells, r²SCAN+rVV10 passed 1 and missed 4, as the members' records say. It missed the check of changes with doping and alloying. A doped cell is one arrangement in one shape of cell, either of which can decide the sign of a change. Undoped rutile TiO₂ is much too soft here. Its permittivity in r²SCAN+rVV10 is about 270 along a and 440 along c, against a measured 90 and 167 at room temperature, and 115 and 251 at 4 K (Samara and Peercy). So it probably turns polar too readily with strain or dopants. In PBEsol even the stress-free crystal distorts, by its vibration at (½, ½, ¼), which the real one doesn't."], "members": [{"member": "1 F for O", "note": "By formal charges, its ions' shifts give a polarisation in µC/cm² of 24.4 in r²SCAN+rVV10, 27.2 in PBEsol and 23.2 in the LDA. Its own record lists a doubt.", "r²SCAN+rVV10": 7.2, "PBEsol": 6.6, "LDA": 6.9}, {"member": "1 Ta for Ti", "note": "As the cell repeats, its added Al and Ta atoms form endless rows of sites under 4.7 Å apart. By formal charges, its ions' shifts give a polarisation in µC/cm² of 14.3 in r²SCAN+rVV10, 15.9 in PBEsol and 14.2 in the LDA. Its own record lists a doubt.", "r²SCAN+rVV10": 10.4, "PBEsol": 11.4, "LDA": 8.9}, {"member": "1 interstitial H", "note": "By formal charges, its ions' shifts give a polarisation in µC/cm² of 23 in r²SCAN+rVV10, 25.7 in PBEsol and 21.6 in the LDA. Its own record lists a doubt.", "r²SCAN+rVV10": 4.7, "PBEsol": 7.5, "LDA": 8.3}], "agreement": {"margin": 0.3, "all methods": {"on_each_member's_sign": {"agree": 3, "disagree": 0}, "on_each_pair's_order": {"agree": 2, "disagree": 1}}, "PBEsol against r²SCAN+rVV10": {"on_each_member's_sign": {"agree": 3, "disagree": 0}, "on_each_pair's_order": {"agree": 2, "disagree": 1}, "mean_difference": 1.07, "mean_absolute_difference_as_percent_of_the_mean_size": 19.7, "mean_absolute_difference_in_changes_between_members_as_percent_of_their_mean_size": 59.6}, "LDA against r²SCAN+rVV10": {"on_each_member's_sign": {"agree": 3, "disagree": 0}, "on_each_pair's_order": {"agree": 2, "disagree": 1}, "mean_difference": 0.6, "mean_absolute_difference_as_percent_of_the_mean_size": 24.2, "mean_absolute_difference_in_changes_between_members_as_percent_of_their_mean_size": 89.5}}}, {"quantity": "1000 over the mean static permittivity", "methods_and_checks": ["DFT in VASP at 0 K, in small ordered cells, from structures that the learned potential PET-MAD proposed. Each functional has its own relaxations. A ferroelectric cell's permittivity is that of one frozen domain. So a dopant or strain that makes it more polar can lower it here, and yet raise it at room temperature, by bringing the Curie point nearer. No such permittivity has a check against measurements. Of the checks against measurements that bear on such cells, r²SCAN+rVV10 passed 1 and missed 4, as the members' records say. It missed the check of changes with doping and alloying. A doped cell is one arrangement in one shape of cell, either of which can decide the sign of a change. Undoped rutile TiO₂ is much too soft here. Its permittivity in r²SCAN+rVV10 is about 270 along a and 440 along c, against a measured 90 and 167 at room temperature, and 115 and 251 at 4 K (Samara and Peercy). So it probably turns polar too readily with strain or dopants. In PBEsol even the stress-free crystal distorts, by its vibration at (½, ½, ¼), which the real one doesn't."], "members": [{"member": "1 F for O", "note": "By formal charges, its ions' shifts give a polarisation in µC/cm² of 24.4 in r²SCAN+rVV10, 27.2 in PBEsol and 23.2 in the LDA. Its own record lists a doubt.", "r²SCAN+rVV10": 8.5, "PBEsol": 9.0, "LDA": 7.9}, {"member": "1 Ta for Ti", "note": "As the cell repeats, its added Al and Ta atoms form endless rows of sites under 4.7 Å apart. By formal charges, its ions' shifts give a polarisation in µC/cm² of 14.3 in r²SCAN+rVV10, 15.9 in PBEsol and 14.2 in the LDA. Its own record lists a doubt.", "r²SCAN+rVV10": 8.9, "PBEsol": 8.7, "LDA": 8.4}, {"member": "1 interstitial H", "note": "By formal charges, its ions' shifts give a polarisation in µC/cm² of 23 in r²SCAN+rVV10, 25.7 in PBEsol and 21.6 in the LDA. Its own record lists a doubt.", "r²SCAN+rVV10": 6.7, "PBEsol": 8.7, "LDA": 8.3}], "agreement": {"margin": 0.3, "all methods": {"on_each_member's_sign": {"agree": 3, "disagree": 0}, "on_each_pair's_order": {"agree": 0, "disagree": 1, "too_close_to_tell": 2}}, "PBEsol against r²SCAN+rVV10": {"on_each_member's_sign": {"agree": 3, "disagree": 0}, "on_each_pair's_order": {"agree": 0, "disagree": 0, "too_close_to_tell": 3}, "mean_difference": 0.767, "mean_absolute_difference_as_percent_of_the_mean_size": 11.2, "mean_absolute_difference_in_changes_between_members_as_percent_of_their_mean_size": 100.0}, "LDA against r²SCAN+rVV10": {"on_each_member's_sign": {"agree": 3, "disagree": 0}, "on_each_pair's_order": {"agree": 1, "disagree": 1, "too_close_to_tell": 1}, "mean_difference": 0.167, "mean_absolute_difference_as_percent_of_the_mean_size": 11.2, "mean_absolute_difference_in_changes_between_members_as_percent_of_their_mean_size": 100.0}}}, {"quantity": "the permittivity between fields of ±1 MV/cm normal to the film", "methods_and_checks": ["DFT in VASP at 0 K, in small ordered cells, from structures that the learned potential PET-MAD proposed. Each functional has its own relaxations. Of the checks against measurements that bear on such cells, r²SCAN+rVV10 passed none and missed 1, as the members' records say. A doped cell is one arrangement in one shape of cell, either of which can decide the sign of a change."], "members": [{"member": "1 F for O", "note": "The field switches it in r²SCAN+rVV10 and PBEsol. Its own record lists a doubt.", "r²SCAN+rVV10": 151.0, "PBEsol": 160.0, "LDA": 139.0}, {"member": "1 Ta for Ti", "note": "As the cell repeats, its added Al and Ta atoms form endless rows of sites under 4.7 Å apart. The field switches it in r²SCAN+rVV10 and the LDA. Its own record lists a doubt.", "r²SCAN+rVV10": 186.0, "PBEsol": 191.0, "LDA": 188.0}, {"member": "1 interstitial H", "note": "The field switches it in PBEsol. Its own record lists a doubt.", "r²SCAN+rVV10": 151.0, "PBEsol": 156.0, "LDA": 134.0}], "agreement": {"margin": 5.6, "all methods": {"on_each_member's_sign": {"agree": 3, "disagree": 0}, "on_each_pair's_order": {"agree": 2, "disagree": 0, "too_close_to_tell": 1}}, "PBEsol against r²SCAN+rVV10": {"on_each_member's_sign": {"agree": 3, "disagree": 0}, "on_each_pair's_order": {"agree": 2, "disagree": 0, "too_close_to_tell": 1}, "mean_difference": 6.33, "mean_absolute_difference_as_percent_of_the_mean_size": 3.9, "mean_absolute_difference_in_changes_between_members_as_percent_of_their_mean_size": 11.4}, "LDA against r²SCAN+rVV10": {"on_each_member's_sign": {"agree": 3, "disagree": 0}, "on_each_pair's_order": {"agree": 2, "disagree": 0, "too_close_to_tell": 1}, "mean_difference": -9.0, "mean_absolute_difference_as_percent_of_the_mean_size": 6.4, "mean_absolute_difference_in_changes_between_members_as_percent_of_their_mean_size": 54.3}}}, {"quantity": "the gap, in eV", "methods_and_checks": ["DFT in VASP at 0 K, in small ordered cells, from structures that the learned potential PET-MAD proposed. Each functional has its own relaxations, but for the hybrids and any G₀W₀, which are on the r²SCAN+rVV10 structures. Of the checks against measurements that bear on such cells, HSE06 passed 1 and missed none, as the members' records say. A doped cell is one arrangement in one shape of cell, either of which can decide the sign of a change."], "members": [{"member": "1 F for O", "note": "Its own record lists a doubt.", "r²SCAN+rVV10": 2.49, "PBEsol": 2.13, "LDA": 2.09, "HSE06": 3.69, "dielectric-dependent hybrid": 3.47}, {"member": "1 Ta for Ti", "note": "As the cell repeats, its added Al and Ta atoms form endless rows of sites under 4.7 Å apart. Its own record lists a doubt.", "r²SCAN+rVV10": 2.44, "PBEsol": 2.08, "LDA": 2.04, "HSE06": 3.64, "dielectric-dependent hybrid": 3.41}, {"member": "1 interstitial H", "note": "Its own record lists a doubt.", "r²SCAN+rVV10": 2.56, "PBEsol": 2.22, "LDA": 2.2, "HSE06": 3.75, "dielectric-dependent hybrid": 3.52}], "agreement": {"margin": 0.02, "all methods": {"on_each_member's_sign": {"agree": 3, "disagree": 0}, "on_each_pair's_order": {"agree": 3, "disagree": 0}}, "PBEsol against r²SCAN+rVV10": {"on_each_member's_sign": {"agree": 3, "disagree": 0}, "on_each_pair's_order": {"agree": 3, "disagree": 0}, "mean_difference": -0.353, "mean_absolute_difference_as_percent_of_the_mean_size": 14.2, "mean_absolute_difference_in_changes_between_members_as_percent_of_their_mean_size": 16.7}, "LDA against r²SCAN+rVV10": {"on_each_member's_sign": {"agree": 3, "disagree": 0}, "on_each_pair's_order": {"agree": 3, "disagree": 0}, "mean_difference": -0.387, "mean_absolute_difference_as_percent_of_the_mean_size": 15.5, "mean_absolute_difference_in_changes_between_members_as_percent_of_their_mean_size": 33.3}, "HSE06 against r²SCAN+rVV10": {"on_each_member's_sign": {"agree": 3, "disagree": 0}, "on_each_pair's_order": {"agree": 3, "disagree": 0}, "mean_difference": 1.2, "mean_absolute_difference_as_percent_of_the_mean_size": 47.9, "mean_absolute_difference_in_changes_between_members_as_percent_of_their_mean_size": 8.3}, "dielectric-dependent hybrid against r²SCAN+rVV10": {"on_each_member's_sign": {"agree": 3, "disagree": 0}, "on_each_pair's_order": {"agree": 3, "disagree": 0}, "mean_difference": 0.97, "mean_absolute_difference_as_percent_of_the_mean_size": 38.9, "mean_absolute_difference_in_changes_between_members_as_percent_of_their_mean_size": 16.7}}}]}